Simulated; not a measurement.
{"property": "migration barrier of a dopant or an impurity", "host": "Ag", "host_structure": "fcc", "guest": "N", "defect": "interstitial N", "definition": "The highest point of the lowest path that was found on which the guest can travel without end in at least one direction, counted from the defect's lowest form (a form is a relaxed local minimum). As for diffusion in equilibrium, the path needn't pass through that form, though a guest that starts there has to get out of it first. The guest may take a host atom's site while that atom stays beside it (within 3.3 Å for the lowest form, unless the path has a lower one, and about 4.7 Å on the way). It leaves out the energy to form the defect, and any trapping at others.", "method": "Plane-wave PAW DFT in our DFT code, on the host's r²SCAN lattice, with the supercell fixed and all atoms free. Forms were relaxed from many starts and joined by climbing-image elastic bands, in r²SCAN at 420 eV, in 108 sites with 2×2×2 k-points. In all it took 7 relaxations and 7 bands in r²SCAN. r²SCAN's barrier is from single points on the deciding structures, at 520 eV with 4×4×4 k-points. It has no spin polarisation. There is no zero-point, thermal, spin–orbit or added dispersion term.", "known_errors": "r²SCAN missed 13 measured barriers of H, C, N and O in elemental metals by 0.18 eV on average (at worst 0.60 too high). No compound was checked. The search can miss a lower form or path. A second one, with other random starts and twice the effort, moved 3 of 97 barriers by over 0.1 eV. VASP, on the same structures, came within 0.02 eV of 18 r²SCAN barriers of closed-shell defects in hosts with a gap, on average, and 0.11 at worst.", "migration_barrier_eV": {"r2SCAN": 0.68}, "r2SCAN_barrier_is_for_travel": "in all three dimensions", "directions": {"about": "These are r²SCAN's as relaxed, and those by extent count from form A. Directions and planes are in the conventional cell, and stand for their equivalents, which together may span more dimensions than one path does. All but the lowest had a lighter search, and so are upper bounds.", "r2SCAN_barriers_by_extent_of_travel_eV": {"in all three dimensions": 0.66}}, "path": {"about": "Structures and energies here are r²SCAN's as relaxed, before the final single points, and energies count from form A. A letter stands for all of a form's copies by symmetry, and a hop may be taken either way. Up to five of the lowest forms are listed, with those on the path. Other atoms than those named may lie well off their sites.", "forms": {"A": {"r2SCAN_energy_eV": 0.0, "is": "N between the sites. Nearest to the guest are 6 Ag at 2.20 to 2.21 Å."}, "B": {"r2SCAN_energy_eV": 0.64, "is": "N between the sites. Nearest to the guest are 4 Ag at 2.07 to 2.08 Å."}}, "hops": [{"hop": 1, "between": ["A", "B"], "largest_moves": "N by 1.8 Å", "r2SCAN_energies_along_it_eV": [0.0, 0.1, 0.35, 0.59, 0.66, 0.64], "is_the_highest": true}], "a_sequence_of_hops_that_repeats": [1, 1], "at_the_highest_saddle": "Nearest to the guest are 4 Ag at 2.06 to 2.18 Å."}, "r2SCAN_as_relaxed_by_sites_in_the_supercell_eV": {"108": 0.66}, "structures": {"about": "The cells are the host's r²SCAN ones. The atoms are those within 4.5 Å of the guest, in Å from it, as r²SCAN relaxed them. The saddle needn't lie beside the lowest form.", "space_group": "Fm-3m (225)", "conventional_cell_ang": [[4.104, 0.0, 0.0], [0.0, 4.104, 0.0], [0.0, 0.0, 4.104]], "supercell_ang": [[0.0, -12.311, 0.0], [-12.311, 0.0, 0.0], [0.0, 0.0, -12.311]], "lowest_form": ["N 0.00 0.00 0.00", "Ag -0.01 2.20 0.00", "Ag 2.20 -0.01 0.00", "Ag -0.01 -0.01 -2.21", "Ag -0.01 -0.01 2.21", "Ag -2.21 -0.01 0.00", "Ag 0.00 -2.21 0.00", "Ag 2.06 2.06 -2.07", "Ag 2.06 2.06 2.07", "Ag -2.07 2.06 -2.07", "Ag 2.06 -2.07 -2.07", "Ag -2.07 2.06 2.07", "Ag 2.06 -2.07 2.07", "Ag -2.07 -2.07 -2.06", "Ag -2.07 -2.07 2.07"], "highest_saddle": ["N 0.00 0.00 0.00", "Ag -0.99 1.52 0.99", "Ag -0.99 -0.99 -1.52", "Ag 1.52 -0.99 0.99", "Ag 1.26 1.26 -1.26", "Ag -2.87 -0.80 0.80", "Ag -0.80 -0.80 2.87", "Ag -0.80 -2.87 0.80", "Ag -2.89 1.25 -1.25", "Ag 1.25 1.25 2.89", "Ag 1.25 -2.89 -1.25", "Ag -0.83 3.32 -1.25", "Ag 1.25 3.32 0.83", "Ag -0.83 1.25 -3.32", "Ag 3.32 1.25 0.83", "Ag 1.25 -0.83 -3.32", "Ag 3.32 -0.83 -1.25", "Ag -2.93 1.25 2.93", "Ag -2.93 -2.93 -1.25", "Ag 1.25 -2.93 2.93"]}, "warnings_in_any_run_including_those_set_aside": {"cutoff_below_recommended": "The cutoff of 420 eV is below the recommended 500 eV."}, "run_times": ["a stretch of the search, which is many r²SCAN relaxations and elastic bands, in our DFT code (109 atoms): 6,721 s on 32 vCPUs (AMD EPYC).", "r²SCAN single point, at the higher cutoff and on the finer mesh, in our DFT code, 2 runs (109 atoms): 471 to 566 s each on 16 vCPUs (AMD EPYC)."]}